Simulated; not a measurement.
{"formula": "Na6MnSe4", "space_group": "P6_3mc", "property": "lattice thermal conductivity", "of": {"temperature_K": 300}, "method": {"name": "the phonons' Boltzmann equation with three-phonon, four-phonon and isotope scattering but none by spins, and wave-like tunnelling between branches, on forces from r²SCAN+rVV10", "program": "The DFT code, phono3py 4.13 and FourPhonon 1.3, with our own scripts for the force constants", "known_error": "In our test of r²SCAN near 300 K on 44 crystals that are bonded in three dimensions, it lay typically 13% above single crystals' measured values and 50% above polycrystals', and one in ten was off by a factor of 2. None of those was a metal or a magnet, or held hydrogen."}, "notes": ["The conductivity is a mean over directions, for the perfect lattice as it is at 0 K, whether or not that survives to this temperature.", "The force constants were fitted to the forces in 32 randomly displaced supercells, with Born charges found by perturbation theory with PBEsol+U, on the crystal as relaxed in that, with a U of 3.9 eV on Mn.", "The strongest bonds set the cubic forces' share, which says little of a loosely held atom.", "The carriers' medians are weighted by the heat that each mode carries, and that of the free path needn't be the product of the other two. These medians follow whichever modes still carry the heat, so more scattering can raise them.", "Branches are counted from the lowest at each wavevector.", "The phonons' mesh has 343 wavevectors, and a listed mode's share of the heat is that of all its equivalent wavevectors together. The modes nearest Γ also stand for the longer waves that the mesh misses, so their shares, and those of the lowest frequencies, depend on the mesh.", "Tunnelling between branches is in the conductivity, and is left out of the shares of the heat and of the medians.", "An element's sites are numbered in the order in which the structure lists them.", "The heat capacity and the diffusivity too are the vibrations' alone.", "Wavevectors q are in the reciprocal axes of the conventional cell.", "The remaining notes are on the crystal's structure and ground state.", "Without a U, the gap in r²SCAN+rVV10 of a compound with moments on an open d shell can be several times too narrow.", "r²SCAN+rVV10 can choose the wrong magnetic order, or give one to a crystal that really has none."], "values": {"conductivity_W_per_m_K": 0.99, "conductivity_by_axis_W_per_m_K": {"a": 0.96, "b": 0.96, "c": 1.1}, "isotopically_pure_conductivity_W_per_m_K": 1.0, "conductivity_in_100_nm_grains_W_per_m_K": 0.82, "conductivity_by_axis_within_one_100_nm_grain_W_per_m_K": {"a": 0.8, "b": 0.8, "c": 0.87}, "frequency_below_which_heat_is_carried_in_100_nm_grains_cm-1": {"50%": 34, "90%": 96}, "percent_of_heat_by_the_lowest_three_branches_in_100_nm_grains": 65, "lattice_thermal_diffusivity_mm2_per_s": 0.61, "isochoric_heat_capacity_MJ_per_m3_K": 1.63, "heat_carriers": {"median_free_path_nm": 16, "median_speed_km_per_s": 1.8, "median_lifetime_ps": 8.7, "percent_of_heat_capacity_that_carries_half_the_heat": 0.56}, "frequency_below_which_heat_is_carried_cm-1": {"50%": 32, "90%": 84}, "percent_of_heat_by_frequency_cm-1": {"0 to 20": 22, "20 to 40": 43, "40 to 60": 15, "60 to 80": 9, "80 to 100": 4, "100 to 120": 2, "120 to 140": 1, "over 140": 4}, "percent_of_heat_by_branch": {"1": 18, "2": 26, "3": 28, "4": 3, "5": 3, "6": 2, "7 to 66": 20}, "modes_that_carry_the_most_heat": [{"branch": 3, "at": "q = (1/7, 0, 0)", "equivalent_wavevectors": 6, "frequency_cm-1": 23, "speed_km_per_s": 3.8, "lifetime_ps": 19, "percent_of_heat": 8.2}, {"branch": 3, "at": "q = (1/7, 0, 1/7)", "equivalent_wavevectors": 12, "frequency_cm-1": 32, "speed_km_per_s": 3.3, "lifetime_ps": 11, "percent_of_heat": 7.1}, {"branch": 2, "at": "q = (1/7, 0, 1/7)", "equivalent_wavevectors": 12, "frequency_cm-1": 18, "speed_km_per_s": 2.0, "lifetime_ps": 25, "percent_of_heat": 5.7}, {"branch": 2, "at": "q = (1/7, 0, 0)", "equivalent_wavevectors": 6, "frequency_cm-1": 11, "speed_km_per_s": 1.9, "lifetime_ps": 53, "percent_of_heat": 5.6}, {"branch": 3, "at": "q = (0, 0, 1/7)", "equivalent_wavevectors": 2, "frequency_cm-1": 24, "speed_km_per_s": 3.5, "lifetime_ps": 25, "percent_of_heat": 4.0}, {"branch": 1, "at": "q = (1/7, 0, 1/7)", "equivalent_wavevectors": 12, "frequency_cm-1": 17, "speed_km_per_s": 1.8, "lifetime_ps": 18, "percent_of_heat": 3.5}, {"branch": 1, "at": "q = (1/7, 0, 0)", "equivalent_wavevectors": 6, "frequency_cm-1": 11, "speed_km_per_s": 1.8, "lifetime_ps": 23, "percent_of_heat": 2.3}, {"branch": 1, "at": "q = (1/7, 1/7, 1/7)", "equivalent_wavevectors": 12, "frequency_cm-1": 24, "speed_km_per_s": 1.7, "lifetime_ps": 14, "percent_of_heat": 1.9}], "heat_capacity_weighted_anharmonic_linewidth_percent_of_frequency": 4.0, "cubic_forces_at_classical_thermal_displacements_percent_of_harmonic": 26, "four_phonon_percent_of_heat_carrying_phonons_scattering": 14, "tunnelling_percent_of_conductivity": 24}, "structure": {"cell": {"a": 9.308, "c": 7.144}, "sites": [["Na", "6c", 0.1476, 0.8524, 0], ["Na", "6c", 0.4702, 0.5298, 0.3298], ["Mn", "2b", "1/3", "2/3", 0.7099], ["Se", "2b", "1/3", "2/3", 0.0635], ["Se", "6c", 0.1849, 0.8151, 0.6011]], "relaxed_in": "r²SCAN+rVV10", "starting_structure": "a measured one from the Crystallography Open Database"}, "ground_state": {"method": "r²SCAN+rVV10", "program": "dft", "energy_above_hull_meV_per_atom": 0, "magnetic_order": "antiferromagnetic"}, "notes_on_the_results": {"notes": ["The forces are those of the antiferromagnetic state that was calculated, at 0 K. Its spins then have less symmetry than the crystal, so the fit averages the force constants over their domains, and misses the harmonic forces by 0.2%. Heat that the spins carry is left out, and so is their scattering of phonons. That scattering would lower the lattice's part, above all where the spins are disordered. In our test at 300 K, MnF₂, MnO and MnTe, and NiO and Fe₂O₃ with a U, came out at 0.7 to 1.4 times their measured conductivities, but Cr₂O₃ at 3.4 times.", "The conductivity would be 13% higher without four-phonon scattering, and unchanged in the relaxation-time approximation.", "Our own correction for the longest sound waves, which phono3py's mesh samples poorly, gives 12% of the conductivity.", "The grains' walls are taken to scatter every phonon. The conductivity in grains includes 0.24 W/(m K) of tunnelling, which was calculated again with the walls' scattering added to the modes' widths. The values by axis within one grain include tunnelling.", "Tunnelling isn't calculated again for the mean values without four-phonon scattering and with one isotope of each element, but is held at 0.24 W/(m K).", "By the fitted force constants, the lowest optical mode at Γ is 53 cm⁻¹, moving the atoms mostly perpendicular to c, with 72% of its kinetic energy on Se (52% on Se1 and 21% on Se2) and 27% on Na (13% on Na1 and 13% on Na2); and the lowest mode of the waves that double the cell, at M, is 32 cm⁻¹, moving the atoms mostly perpendicular to c, with 62% of its kinetic energy on Se (47% on Se2 and 15% on Se1), 24% on Na (13% on Na2 and 11% on Na1) and 15% on Mn. Under 40 cm⁻¹ the fit can be off by tens of cm⁻¹, and can hide a weak instability. A mode can be low because its atoms are heavy, so these shares needn't show which atom is held most loosely.", "A separate calculation of its harmonic spectrum, by frozen waves, found no imaginary mode at its own wavevectors."]}, "run_times": {"this_property": ["Drawing of randomly displaced supercells: 3 s on 4 vCPUs (AMD EPYC).", "r²SCAN+rVV10 single point, 36 runs (spin-polarised): from 45 s (132 atoms, 2 k-points) to 4.6 min (220 atoms, 4 k-points) on 16 vCPUs (AMD EPYC), summing to 57 min.", "PBEsol+U single point, 2 runs (44 atoms, spin-polarised): 21 s (16 k-points) and 45 s (45 k-points) on 16 vCPUs (AMD EPYC).", "PBEsol+U relaxation (44 atoms, 16 k-points, spin-polarised, 5 steps): 36 s on 16 vCPUs (AMD EPYC).", "PBEsol+U single point with band energies, 2 runs (44 atoms, 45 k-points, spin-polarised): 47 s (bands at 5 k-points) and 2.1 min (bands at 49 k-points) on 16 vCPUs (AMD EPYC).", "PBEsol+U DFPT permittivity and Born charges with their ground state (44 atoms, 3×3×3 k-mesh, further k-points of its own for the field's response, spin-polarised): 9.2 min on 16 vCPUs (AMD EPYC).", "phono3py and FourPhonon, phonon Boltzmann transport with three-phonon scattering and randomly sampled four-phonon processes, after a fit of force constants to given forces (22 atoms, 343 three-phonon q-points): 4.4 min on 16 vCPUs (AMD EPYC).", "Together these used 20 vCPU-hours."]}}